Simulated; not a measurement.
{"formula": "SrHf(BO3)2", "space_group": "R-3", "property": "dielectric response", "method": {"name": "r²SCAN perturbation theory, at 0 K", "program": "dft", "known_error": "In our tests against measurements, in r²SCAN, electronic permittivities under 5, in transition metals' compounds, were typically 10% off (4 crystals), and static ones under 20 were 4% off (85, mostly measured at room temperature)."}, "notes": ["The indices and the reflectance, at normal incidence, hold well below the gap and above the vibrations, and the polarisability is by Clausius and Mossotti's relation. A single permittivity is a mean over directions, and the single index and the reflectance follow from the mean electronic permittivity. The principal indices are listed lowest first, and the birefringence is their spread.", "Tensors have x along a and y in the plane of a and b, and a Born tensor is that of the atom at its site's listed position, with a row for each direction of the field.", "The listed frequencies are harmonic, at Γ and transverse, with each degenerate set given once. Stability away from Γ wasn't calculated.", "The values leave out spin–orbit coupling.", "The remaining notes are on the crystal's structure and ground state.", "The gap in r²SCAN is typically 20 to 30% too narrow, by our tests."], "values": {"static_permittivity": 10.8, "electronic_permittivity": 3.13, "ionic_permittivity": 7.69, "refractive_index": 1.77, "principal_refractive_indices": [1.681, 1.812, 1.812], "birefringence": 0.131, "reflectance_below_the_gap": 0.077, "electronic_polarisability_Å3_per_formula_unit": 12.0, "static_permittivity_tensor": [[11.4, 0, 0], [0, 11.4, 0], [0, 0, 9.64]], "electronic_permittivity_tensor": [[3.28, 0, 0], [0, 3.28, 0], [0, 0, 2.83]], "born_charges_e": [{"site": "Sr", "mean": 2.6, "tensor": [[2.48, -0.03, 0], [0.03, 2.48, 0], [0, 0, 2.85]]}, {"site": "Hf", "mean": 5.03, "tensor": [[5.31, -0.42, 0], [0.42, 5.31, 0], [0, 0, 4.45]]}, {"site": "B", "mean": 2.35, "tensor": [[3.19, 0.28, 0], [-0.28, 3.19, 0], [0, 0, 0.67]]}, {"site": "O", "mean": -2.05, "tensor": [[-2.64, -0.73, -0.7], [-0.7, -2.08, -0.08], [-0.52, 0.05, -1.44]]}], "infrared_active_frequencies_cm-1": [112, 123, 199, 215, 304, 318, 618, 720, 974, 1228], "permittivity_that_each_adds": [1.06, 1.51, 1.57, 0.0, 2.09, 0.64, 0.09, 0.11, 0.01, 0.61], "other_optical_frequencies_cm-1": [179, 224, 393, 421, 639, 744, 1000, 1254], "highest_polar_longitudinal_frequency_cm-1": 1401}, "structure": {"cell": {"a": 5.033, "c": 16.597}, "sites": [["Sr", "3a", 0, 0, 0], ["Hf", "3b", 0, 0, 0.5], ["B", "6c", 0, 0, 0.2395], ["O", "18f", 0.0361, 0.4272, 0.9075]], "relaxed_in": "r²SCAN", "starting_structure": "a calculated one, made by putting other elements into a structure from the Materials Project or the Crystallography Open Database and relaxing it with the learned potential PET-OMat"}, "ground_state": {"method": "r²SCAN", "program": "dft", "energy_above_hull_meV_per_atom": 0, "magnetic_order": "none"}, "notes_on_the_results": {"notes": ["Of the 7.69 that the ions add to the mean permittivity, 2.09 comes from the vibration at 304 cm⁻¹ (kinetic energy 80% O and 14% Hf), 1.57 from that at 199 cm⁻¹ (67% O and 22% Hf) and 1.51 from that at 123 cm⁻¹ (50% Sr and 47% O). The lowest vibration that adds 0.1 or more is at 112 cm⁻¹ (68% Sr, 17% Hf and 15% O), and adds 1.06. The polar vibrations' mean frequency, weighted by what each adds and taken over inverse squares, is 174 cm⁻¹.", "The lowest optical vibration's kinetic energy is 68% Sr, 17% Hf and 15% O, and the highest one's 74% B and 26% O.", "The structure's symmetry forbids piezoelectricity."]}, "run_times": {"this_property": ["r²SCAN DFPT Γ-point phonons, permittivity and Born charges with their ground state (10 atoms, 81 k-points, further k-points of its own for the field's response): 15 s on 16 vCPUs (AMD EPYC)."]}}